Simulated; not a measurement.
{"formula": "In2SnSe5", "space_group": "P1", "property": "Bader charges", "method": {"name": "r²SCAN+rVV10, with Bader's analysis of the density", "program": "our DFT code", "known_error": "In our tests on over 100 crystals, our DFT code's and VASP's mean charges of an element differed by 0.01 e in the median, and by about 0.3 e at most, in perchlorates, where our DFT code's match a calculation with all the electrons."}, "notes": ["Sites are numbered by element in the order of the structure's list, and are given only where an element's atoms differ by 0.05 e or more.", "A Bader charge is not an oxidation state: in a salt it's usually smaller, and in an alloy it also counts how the atoms share the space.", "Our own script averages the atoms' charges, and gives any maximum of the density on a bond between two like atoms of a non-metal or metalloid to those atoms.", "The values leave out spin–orbit coupling.", "The remaining notes are on the crystal's structure and ground state.", "The gap in r²SCAN+rVV10 is typically 20 to 30% too narrow, by our tests."], "structure": {"cell": {"a": 6.569, "b": 6.496, "c": 6.997, "alpha": 70.4, "beta": 70.43, "gamma": 69.76}, "sites": [["In", "1a", 0, 0, 0], ["In", "1a", 0.4419, 0.3858, 0.8248], ["Sn", "1a", 1.0078, 0.5874, 0.5747], ["Se", "1a", 0.0105, 0.6144, 0.9385], ["Se", "1a", 0.2162, 0.8541, 0.2907], ["Se", "1a", 0.2765, 0.1749, 0.6564], ["Se", "1a", 0.6005, 0.213, 0.1382], ["Se", "1a", 0.6604, 0.6114, 0.4888]], "relaxed_in": "r²SCAN+rVV10", "starting_structure": "a calculated one from the Alexandria database"}, "values": {"mean_charges_e": {"In": 1.11, "Sn": 1.23, "Se": -0.69}, "charges_of_unlike_sites_e": {"Se1": -0.75, "Se2": -0.67, "Se3": -0.69, "Se4": -0.69, "Se5": -0.65}, "mean_basin_volumes_Å3": {"In": 21.5, "Sn": 22.3, "Se": 37.1}}, "ground_state": {"method": "r²SCAN+rVV10", "program": "our DFT code", "energy_above_hull_meV_per_atom": 112, "magnetic_order": "none"}, "run_times": {"this_property": ["Our DFT code, r²SCAN+rVV10 single point with Bader charges (8 atoms, 175 k-points): 21 s on 16 vCPUs (AMD EPYC)."]}}